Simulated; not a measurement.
{"formula": "ZnAuF6", "space_group": "R-3", "property": "magnetic ground state among collinear orders", "method": {"name": "r²SCAN", "program": "dft", "known_error": "On insulators without a U in our tests, it told rightly whether a magnet has a net moment or is an antiferromagnet in 124 of 135, missed measured ordered moments by 0.4 μB on average, and gave an order to 9 of 22 that really have none. Its competing phases and elements may have used any of our builds. Put on one zero, their energies agreed within 0.13 meV per atom in nine of ten, but about one magnetic run in fifty ended in another state."}, "notes": ["The moments are spins alone, and a site's is that within a sphere whose radius is about 0.4 of its atom's shortest bond.", "The values with spin–orbit coupling rest on a further run, with no atom moved and the spins started along c. All the others leave it out."], "caution": "Some of these results are doubtful; see the notes after them.", "values": {"magnetic_order": "antiferromagnetic", "kind_of_order_is_decided_in_this_method": true, "net_moment_μB_per_formula_unit": 0.0, "site_moments_μB": {"Au": [0.41, -0.41], "F": [0.18, -0.18, 0.02, -0.02]}, "with_spin_orbit": {"sizes_of_spin_moments_μB": {"Au": 0.4, "F": {"from": 0.02, "to": 0.18}}}, "without_it_on_the_same_k_points": {"sizes_of_spin_moments_μB": {"Au": 0.41, "F": {"from": 0.02, "to": 0.18}}}, "list_of_orders_from_another_structure_or_filling": [{"order": "parallel spins (0.5 μB on Au)", "energy_meV_per_magnetic_atom": 0}, {"order": "spins opposed in 1/3 of the Au–Au pairs at 5.08 Å and 1/6 at 5.50 Å", "energy_meV_per_magnetic_atom": 16.2}, {"order": "the ground state's order (spins opposed in 2/3 of the Au–Au pairs at 5.08 Å and 1/3 at 5.50 Å)", "energy_meV_per_magnetic_atom": 34}, {"order": "spins opposed in 2/3 of the Au–Au pairs at 5.08 Å and 2/3 at 5.50 Å", "energy_meV_per_magnetic_atom": 46}]}, "structure": {"cell": {"a": 5.042, "c": 14.088}, "sites": [["Zn", "3a", 0, 0, 0], ["Au", "3b", 0, 0, 0.5], ["F", "18f", -0.0009, 0.3504, 0.7495]], "relaxed_in": "r²SCAN", "starting_structure": "a calculated one from the Alexandria database"}, "ground_state": {"method": "r²SCAN", "program": "dft", "energy_above_hull_meV_per_atom": 48}, "notes_on_the_results": {"notes": ["By their coarse meshes of k-points, the list's energies can be several meV off.", "The runs in the list of orders had another structure, spin state or filling of the orbitals than the ground state, so their energies don't measure the coupling of its spins.", "Spins are opposed in 2/3 of the Au–Au pairs at 5.04 Å and in 1/3 at 5.52 Å. The spins form alternating (101) layers, 4.2 Å apart.", "This is the lowest state found from eight collinear starts. The list's distances and energies, per Au, are from rougher runs with fewer k-points, on the structure to which parallel spins first relaxed. With the two compared states relaxed and with the full k-points, this state lies 3.9 meV per Au below parallel spins. The list leaves out further states, from +55 up.", "Parallel spins gain 180 meV per Au on leaving the crystal's symmetry, under which the electrons share a degenerate level's orbitals equally. That comes from filling some of those orbitals rather than others, together with the distortion, and mostly from the filling if the atoms hardly move. The comparison of the orders allows for it.", "In its magnetic order, a distortion strains the crystal by up to 2.6% and shifts atoms by up to 0.10 Å, which is averaged out in the structure that is given. Before that averaging, Au has 6 F (4 at 1.95 and 2 at 2.16 Å).", "Without a U, the gap in r²SCAN of a compound with moments on an open d shell can be several times too narrow."]}}